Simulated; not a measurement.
{"formula": "SrLaZn10", "space_group": "Pmmm", "property": "surface energy and work function", "of": {"face": "(0 1 1)", "terminations": ["SrLaZn2, with 2 Zn at 1.58 Å beneath it as cut", "2 Zn, with 4 Zn at 0.79 Å beneath it as cut"]}, "method": {"name": "r²SCAN on a slab", "program": "dft", "known_error": "In our r²SCAN tests, work functions were 0.2 eV too low on average and up to 0.7 (37 faces of 16 crystals), and five elements' mean surface energies within 21% of measurement; compounds' are untested."}, "notes": ["The surface stress is rough: in our test on one face of a metal, it went from 0.8 to 1.9 N/m with the mesh and the thickness.", "The slab's two sides differ, so its energy and stress are their means, and any pair of numbers is in the order of the terminations.", "The slab is bare and stoichiometric. A learned potential (PET-OMat) chose its cut and starting positions, from which r²SCAN relaxed it, with its middle held. A reconstruction may have been missed, and no other thickness was tried."], "caution": "Some of these results are doubtful; see the notes after them.", "values": {"mean_surface_energy_J_per_m2": 1.01, "work_function_eV": [2.82, 4.12], "mean_tensile_surface_stress_averaged_over_directions_N_per_m": 1.2, "outer_atoms_move_out_from_slab_middle_A": [{"Zn": -0.12, "La": -0.11, "Sr": 0.16}, {"Zn": -0.13}]}, "structure": {"cell": {"a": 4.202, "b": 5.459, "c": 9.427}, "sites": [["Sr", "1a", 0, 0, 0], ["La", "1g", 0, 0.5, 0.5], ["Zn", "1d", 0.5, 0, 0.5], ["Zn", "1f", 0.5, 0.5, 0], ["Zn", "2q", 0, 0, 0.3311], ["Zn", "2r", 0, 0.5, 0.1643], ["Zn", "4v", 0.5, 0.2544, 0.2554]], "relaxed_in": "r²SCAN", "starting_structure": "a calculated one from the Alexandria database", "slab": {"atoms": 36, "thickness_A": 14.2, "surface_cell": {"a": 4.2, "b": 10.89, "gamma": 90.0}}}, "ground_state": {"method": "r²SCAN", "program": "dft", "energy_above_hull_meV_per_atom": 10, "magnetic_order": "none"}, "notes_on_the_results": {"notes": ["Relaxing moves Zn atoms by up to 1.1 Å, so the values are of a face that has rearranged, and may no longer end as it was cut.", "The cut breaks 21.8 Zn–Zn (2.62 to 3.15 Å), 15.3 La–Zn (3.16 to 3.44 Å) and 15.3 Sr–Zn (3.12 to 3.48 Å) bonds per nm², for the two new faces together.", "Another cut of this face gives 1.1 J/m², as the mean of its two sides."]}, "run_times": {"this_property": ["The learned potential PET-OMat, first guess at the structure, which DFT may not use (12 atoms): 15 s on 4 vCPUs (AMD EPYC).", "The learned potential PET-OMat, screening and relaxations of candidate slabs, 3 runs (at most 112 atoms): from 59 s (1 face) to 4.7 min (13 faces) on 16 vCPUs (AMD EPYC), summing to 6.7 min.", "r²SCAN relaxation in a fixed cell, 6 runs (cell with vacuum): from 35 s (24 atoms, 36 k-points, 5 steps) to 97 s (36 atoms, 36 k-points, 7 steps) on 16 vCPUs (AMD EPYC), summing to 6.5 min.", "r²SCAN single point, 11 runs: from 17 s (12 atoms, 910 k-points) to 78 s (36 atoms, 65 k-points, cell with vacuum) on 16 vCPUs (AMD EPYC), summing to 7.7 min.", "Together these used 5.6 vCPU-hours.", "These runs were for 6 cuts of its faces together."]}}